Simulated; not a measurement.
{"formula": "La3Mg2Rh3", "space_group": "P6_3/mcm", "property": "plasma frequency and Fermi velocity", "method": {"name": "r²SCAN", "program": "The DFT code and BoltzTraP2 26.3.1", "known_error": "In our tests on 28 metals, its plasma frequencies missed the measured ones by 13% in the median and were mostly too high, most of all in the magnets Fe and FeSn, at 1.7 and 2.6 times the measured."}, "notes": ["BoltzTraP2 interpolated the bands from 360 irreducible k-points. The sums over the Fermi surface are at 300 K, without spin–orbit coupling. The plasma frequency is Drude's, unscreened. All electrons are taken to have one mean free path λ, which isn't calculated. Correlations that make electrons heavier are left out.", "These are the figures of the magnetic order that is given, and can change much with that order."], "caution": "The crystal's structure or ground state is in some doubt; see the notes after the results.", "structure": {"cell": {"a": 8.382, "c": 5.963}, "sites": [["La", "6g", 0.27, 0, 0.25], ["Mg", "4d", "1/3", "2/3", 0], ["Rh", "6g", 0.6035, 0, 0.25]], "relaxed_in": "r²SCAN", "starting_structure": "a calculated one from the Alexandria database"}, "values": {"plasma_frequency_eV": 3.11, "rms_fermi_velocity_1e5_m_per_s": 3.83, "resistivity_times_mean_free_path_1e-16_ohm_m2": 21.1, "lowest_plasma_frequency_eV": 2.7, "highest_plasma_frequency_eV": 3.79, "resistivity_times_mean_free_path_along_best_axis_1e-16_ohm_m2": 15.1, "resistivity_times_mean_free_path_along_worst_axis_1e-16_ohm_m2": 26.2, "spin_polarisation_of_current_percent": -18}, "ground_state": {"method": "r²SCAN", "program": "dft", "energy_above_hull_meV_per_atom": 69, "magnetic_order": "ferromagnetic", "kind_of_order_is_decided_in_this_method": false}, "notes_on_the_results": {"notes": ["The plasma frequency is 2.70 eV in the ab plane and 3.79 along c, with a root mean square of 3.11.", "The resistivity times λ is 26.2 × 10⁻¹⁶ Ω m² in the ab plane and 15.1 along c, with a harmonic mean of 21.1.", "The mean plasma frequency is 2.00 eV for the majority spin and 2.38 eV for the minority spin, which add in squares. In these sums the two spins have 0.27 and 0.30 states per eV and atom, with root-mean-square velocities of 3.56 and 4.06 × 10⁵ m/s. With one relaxation time, the current's spin polarisation is 18%, in favour of the minority spin.", "The remaining notes are on the crystal's structure and ground state.", "The magnetic order is undecided, since a rougher run with opposed spins, which are slight within the atomic spheres, ended near or below parallel spins and wasn't followed up. DFT often gives a metal weak moments that the real one lacks, so this one's may not be real."]}, "run_times": {"this_property": ["r²SCAN single point with band energies, 7 runs (16 atoms, 324 k-points, spin-polarised): from 33 s (bands at 60 k-points) to 1.9 min (bands at 320 k-points) on 16 vCPUs (Intel Xeon), summing to 8.6 min.", "BoltzTraP2, band interpolation and Boltzmann transport, 4 runs (16 atoms): from 3 s (15 bands, 35 irreducible k-points) to 5 s (16 bands, 360 irreducible k-points) on 4 vCPUs (Intel Xeon), summing to 17 s.", "Together these used 2.3 vCPU-hours."]}}